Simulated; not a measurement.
{"formula": "Ba3HfF10", "space_group": "Cmcm", "property": "point defect", "of": {"defect": "Hf on Ba's site", "site": ["Ba", "4c", 0, 0.1117, 0.25]}, "method": {"name": "HSE06 supercell at one k-point, with the atoms held where r²SCAN left them after a search in PBEsol, and corrected for its size", "program": "VASP 6.6.1, with our DFT code for the band gap and the permittivities, and pydefect 0.10.1 for the correction"}, "notes": ["Each charge's spin was chosen at a k-point that splits degenerate levels, and in PBEsol unless another came close there, so a higher one may be the true one. Only the nearest neighbours are listed, so longer bonds may be left out.", "The remaining notes are on the crystal's structure and ground state.", "The gap of a halide in r²SCAN is typically 25 to 35% too narrow, by our tests."], "caution": "Some of these results are doubtful; see the notes after them.", "structure": {"cell": {"a": 10.964, "b": 13.302, "c": 6.084}, "sites": [["Ba", "4c", 0, 0.1117, 0.25], ["Ba", "8g", 0.2133, 0.3884, 0.25], ["Hf", "4c", 0, 0.68, 0.25], ["F", "8e", 0.1387, 0, 0], ["F", "8f", 0, 0.3976, 0.0394], ["F", "8g", 0.1621, 0.5961, 0.25], ["F", "16h", 0.1165, 0.2315, 0.5412]], "relaxed_in": "r²SCAN", "starting_structure": "a guess, made by putting other elements into another crystal's structure, and relaxing or resizing it with learned potentials"}, "values": {"host_band_gap_eV": 8.95, "stable_charges": [2, 0, -1, -2], "transition_levels": [{"charges": "+2/0", "above_valence_band_eV": 7.38, "below_conduction_band_eV": 1.58}, {"charges": "0/-1", "above_valence_band_eV": 8.25, "below_conduction_band_eV": 0.71}, {"charges": "-1/-2", "above_valence_band_eV": 8.73, "below_conduction_band_eV": 0.22}]}, "ground_state": {"method": "r²SCAN", "program": "our DFT code", "energy_above_hull_meV_per_atom": 4, "magnetic_order": "none"}, "notes_on_the_results": {"notes": ["Charges from +2 to −2 were calculated, in a supercell of 56 atoms whose images lie 10.6 Å apart. There, at one mean-value k-point, away from Γ, VASP relaxed 23 defect structures with PBEsol, and then, with r²SCAN, the best at each charge that the defect held. A relaxation stops, often at its first step in the second functional, once it is predicted to gain under 4 meV more in the first or 8 meV in the second, and that gain is counted. One that runs out of steps may have up to 50 meV left. The size correction (after Kumagai and Oba) uses a static permittivity of 8.1 to 13.9 by axis. Of two sites it is on the one that is lowest at a charge of +2, by 0.89 eV in PBEsol. Its other charges were started only there, and on another site its levels may differ.", "VASP then ran HSE06 on five of the defect's structures and on the perfect cell, with the atoms held. Those are the states that were stable in r²SCAN or might become so, with any other spin that lay lowest in PBEsol but that neither of the two could hold, and the hybrid hasn't tested any other charge. The valence-band top is the perfect cell's highest level, moved by r²SCAN's step from its k-point to the true top, and the gap of 9.0 eV is HSE06's by our DFT code. These values leave out spin–orbit coupling, which hardly changes the ground state's gap.", "As the Fermi level rises through the gap, the defect's charge goes from +2 to 0, then −1, then −2. (+2/0) lies 7.38 eV above the valence-band top and 1.58 eV below the conduction-band bottom. It takes more than one electron at once (negative U), and there the charge +1 lies 0.30 eV higher. (0/−1) lies 8.25 eV above the valence-band top and 0.71 eV below the conduction-band bottom. (−1/−2) lies 8.73 eV above the valence-band top and 0.22 eV below the conduction-band bottom.", "Counting from the valence-band top, the study from r²SCAN's energies, in the same gap, has (+2/0) at 7.30 eV; (0/−1) at 8.11 eV; (−1/−2) at 8.60 eV.", "At a charge of +2, it has 7 F at 1.97 to 2.31 Å, where Ba had 8 F at 2.61 to 2.70 Å (of which 1 F is now 3.17 Å away), and lies 0.3 Å off the site, and 3 F atoms have moved 0.9 to 1.1 Å towards the defect's site. At a charge of 0, it has 4 F at 2.01 Å, where Ba had 8 F at 2.61 to 2.70 Å (of which 4 F are now 3.53 Å away), and lies 1.0 Å off the site. At a charge of −1, with one unpaired electron and 80% of the atoms' spin on one Hf, it has 4 F at 2.06 to 2.15 Å, where Ba had 8 F at 2.61 to 2.70 Å (of which 4 F are now 3.37 to 3.62 Å away), and lies 0.9 Å off the site, and one F atom has moved 1.7 Å off its site. At a charge of −2, it has 4 F at 2.07 to 2.22 Å, where Ba had 8 F at 2.61 to 2.70 Å (of which 4 F are now 3.44 to 3.65 Å away), and lies 1.0 Å off the site, and one F atom has moved 1.9 Å off its site.", "At a charge of 0 at least one starting structure didn't settle, or rearranged the whole cell, and is left out. Where Hf has a partly filled d or f shell, its levels are less sure, since its structures and spins come from semilocal functionals, and a hybrid too can misplace such a shell. That near the conduction-band bottom, and at so high a charge, (−1/−2) may not lie in the gap at all, given the error of the correction for the cell's size.", "In the study in r²SCAN, the last electron at a charge of −1 and −2 is bound hardly more deeply, if at all, than one that traps itself in the perfect crystal, which gains 1.39 eV with its self-interaction avoided. So it may belong or pass to the host, and those charges may not be stable. HSE06 often makes so wide a gap too narrow, by a few tenths of an eV or, in the widest, by over 2 eV, so levels may lie further from one edge or both than is given, and one just inside the true gap may be missed."], "on_the_method": {"known_error": "This sort of defect wasn't checked systematically, but donors' levels deeper than 0.1 eV were 0.3 eV from measured ones on average, and anion vacancies' 0.5 eV."}}, "run_times": {"this_property": ["Our DFT code, r²SCAN single point (28 atoms, 24 k-points): 13 s on 4 vCPUs (AMD EPYC).", "Our DFT code, HSE06 single point with band energies (28 atoms, 3×3×3 k-mesh, bands at 1 k-point): 2.8 min on 16 vCPUs (AMD EPYC).", "Our DFT code, r²SCAN single point with band energies (28 atoms, 54 k-points, bands at 4 k-points): 26 s on 4 vCPUs (AMD EPYC).", "Our DFT code, r²SCAN DFPT Γ-point phonons, permittivity and Born charges with their ground state (28 atoms, 24 k-points, further k-points of its own for the field's response): 64 s on 16 vCPUs (AMD EPYC).", "pydefect, finite-size charge corrections, 26 runs: 2 to 3 s each on 4 vCPUs (AMD EPYC), summing to 60 s.", "Its runs, timed or not, include those on the perfect crystal, and the semilocal search for the defect's structures."]}}